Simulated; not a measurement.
{"formula": "ZrMnAs2", "space_group": "P4/nmm", "property": "optical response and colour of a metal", "method": {"name": "r²SCAN", "program": "dft", "known_error": "In our tests on 21 metals, its reflectance near 633 nm missed the measured one by 4 percentage points in the median, but by 19 to 28 in copper, TiN and AuAl₂, and in an earlier test by 38 in VN."}, "notes": ["The spectrum is that of independent particles, without local fields or spin–orbit coupling. The free electrons' damping isn't calculated, but taken as 0.1 eV. The transitions between bands are smeared by 0.1 eV, and their lifetimes, which would smooth peaks and dips, are left out.", "A reflectance is a flat surface's at normal incidence, and the colour is that of its mirror reflection in daylight. They and ε are means over polarisations. The film is free-standing and has that mean ε, and the sunlight is AM1.5G. The sphere is far smaller than the wavelength, and a value for a range is a mean over photon energy.", "These are the figures of the magnetic order that is given, and can change much with that order. The plasma energy and colour can be far off if the moments are false.", "The lowest plasmon is taken as the first energy at which ε₁ rises through zero with an ε₂ under 2, or under 5 if that zero is sharp. The strongest peak of energy loss can lie far higher. Over 8 eV ε₁ often grazes zero, so the plasmon can be many eV wide, and another zero could have counted. Its energy hasn't been tested against measurement.", "The remaining notes are on the crystal's structure and ground state.", "r²SCAN can give a metal moments that are too large, or that the real one lacks, and can choose the wrong order."], "values": {"unscreened_plasma_energy_of_free_electrons_eV": 4.27, "least_unscreened_plasma_energy_over_polarisations_eV": 2.14, "polarisation_of_plasmon_and_onset": "across c", "lowest_plasmon_eV": 18.73, "interband_onset_eV": null, "reflectance_percent": {"450 nm": 48, "550 nm": 50, "633 nm": 57, "650 nm": 57}, "permittivity_at_633_nm": {"ε1": -2.2, "ε2": 20}, "interband_ε2": {"0.5 eV": 37, "0.75 eV": 43, "1 eV": 40, "1.25 eV": 30, "1.5 eV": 28, "2 eV": 19, "3 eV": 16, "5 eV": 11}, "plasmonic_quality_−ε1/ε2_at_633_nm": 0.11, "colour_CIELAB": {"L*": 77, "a*": 4, "b*": 3, "C*": 5}, "sunlight_absorbed_by_an_opaque_piece_percent": 42, "daylight_through_a_10_nm_film_percent": 26, "width_of_hyperbolic_range_eV": 0.0, "absorption_of_a_small_sphere_in_water_um2_per_um3": {"400 to 700 nm": 15, "700 to 1350 nm": 4.5}, "mean_interband_ε2_from_800_to_2500_nm": 36}, "structure": {"origin_choice": 2, "cell": {"a": 3.799, "c": 9.665}, "sites": [["Zr", "2c", 0.25, 0.25, 0.2797], ["Mn", "2a", 0.75, 0.25, 0], ["As", "2b", 0.75, 0.25, 0.5], ["As", "2c", 0.25, 0.25, 0.8204]], "relaxed_in": "r²SCAN", "starting_structure": "a calculated one from the Alexandria database"}, "ground_state": {"method": "r²SCAN", "program": "dft", "energy_above_hull_meV_per_atom": 126, "magnetic_order": "ferromagnetic"}, "notes_on_the_results": {"notes": ["The free electrons' plasma energy is 4.27 eV (5.0 across c and 2.1 along c). The plasmon is given for light polarised across c, where the crystal conducts best. That polarisation's ε₁ first rises through zero at 2.28 eV, but with an ε₂ of 15 that is too damped to count as a plasmon. The lowest zero that is sharp, or has little loss, is the plasmon at 18.73 eV.", "Up to 8 eV, the mean ε₂ of the transitions between bands has a local peak of 44 at 0.8 eV. For light polarised across c, the ε₂ of the transitions between bands is already over 1 at 0.3 eV, the lowest energy that is looked at, so no onset is given. A clear window, in which it stays under 1 just above the plasmon, is looked for only where the plasmon lies under 5 eV.", "At 633 nm, by axis, ε is −4.7 + 19i across c and 3.0 + 23i along c. Depending on the polarisation, it reflects 58% across c and 54% along c, a contrast of 4 points.", "The absorption of a small sphere of it in water has no strong, clear peak between 0.5 and 5 eV, but rises to 47 μm² per μm³ by 5 eV. The sphere's plasmon needs ε₁ near −3.5 and a small ε₂.", "From 0.3 eV, the lowest energy that is looked at, to 2.28 eV, ε₁ is negative for one polarisation and positive for another, and that is the widest of several such stretches. But to count as hyperbolic it has to be larger in size than ε₂ in both, and no such range is 0.05 eV wide. Within that stretch it comes nearest at 0.54 eV, where ε is −45 + 55i across c and 28 + 35i along c."]}, "run_times": {"this_property": ["r²SCAN single point with independent-particle optics (8 atoms, 1,024 k-points, 124 bands, k·p interpolation between the k-points, spin-polarised): 73 s on 16 vCPUs (AMD EPYC)."]}}